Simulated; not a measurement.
{"formula": "TeO2", "space_group": "Pbca", "property": "point defect", "of": {"defect": "O vacancy", "site": ["O", "8c", 0.2137, 0.0808, 0.6666]}, "method": {"name": "DD-RSH-CAM supercell at one k-point, with the atoms held where r²SCAN+rVV10 left them after a search in PBEsol, and corrected for its size", "program": "VASP 6.6.1, with our DFT code for the band gap and the permittivities, and pydefect 0.10.1 for the correction", "known_error": "Seven anion vacancies' levels were 0.2 eV from measured ones on average."}, "notes": ["In our tests on nine oxides of Zn, Cd or main-group metals, DD-RSH-CAM's gap was always wider than the measured one, by 0.7 eV on average. So this gap may be too wide, and levels may lie nearer one edge or both than is given.", "The remaining notes are on the crystal's structure and ground state.", "A real form can lie above another if it is made at high pressure or temperature. DFT can also misrank two forms, as r²SCAN puts rutile above anatase, and hcp Co above bcc.", "The gap in r²SCAN+rVV10 is typically 20 to 30% too narrow, by our tests."], "caution": "Some of these results are doubtful; see the notes after them.", "values": {"host_band_gap_eV": 4.04, "stable_charges": [2, 0], "further_charges_may_be_stable": true, "transition_levels": [{"charges": "+2/0", "above_valence_band_eV": 2.16, "below_conduction_band_eV": 1.89}]}, "structure": {"cell": {"a": 5.359, "b": 5.61, "c": 12.159}, "sites": [["Te", "8c", 0.0205, 0.123, 0.1177], ["O", "8c", 0.139, 0.1697, 0.9715], ["O", "8c", 0.2137, 0.0808, 0.6666]], "relaxed_in": "r²SCAN+rVV10", "starting_structure": "a measured one from the Crystallography Open Database"}, "ground_state": {"method": "r²SCAN+rVV10", "program": "our DFT code", "energy_above_hull_meV_per_atom": 7, "magnetic_order": "none"}, "notes_on_the_results": {"notes": ["Charges from +2 to 0 were calculated, in a supercell of 96 atoms whose images lie 11.2 Å apart. There, at one mean-value k-point, away from Γ, VASP relaxed eight defect structures with PBEsol, and then, with r²SCAN+rVV10, the best at each charge that the defect held. A relaxation stops, often at its first step in the second functional, once it is predicted to gain under 4 meV more in the first or 8 meV in the second, and that gain is counted. One that runs out of steps may have up to 50 meV left. The size correction (after Kumagai and Oba) uses a static permittivity of 8 to 23 by axis. Of two sites it is on the one that is lowest at a charge of +2, by 0.18 eV in PBEsol. Its other charges were started only there, and on another site its levels may differ.", "VASP then ran DD-RSH-CAM on three of the defect's structures and on the perfect cell, with the atoms held. Those are the states that were stable in r²SCAN or might become so, and the hybrid hasn't tested any other charge. The valence-band top is the perfect cell's highest level, moved by r²SCAN's step from its k-point to the true top, and the gap of 4.0 eV is DD-RSH-CAM's by our DFT code. These values leave out spin–orbit coupling, which narrows the ground state's gap by 0.07 eV. DD-RSH-CAM's share of exact exchange falls from 100% at short range to 21% at long range, which is the inverse of the crystal's electronic permittivity, and is half way between at 0.4 Å.", "As the Fermi level rises through the gap, the defect's charge goes from +2 to 0. (+2/0) lies 2.16 eV above the valence-band top and 1.89 eV below the conduction-band bottom. It takes more than one electron at once (negative U), and there the charge +1 lies 0.17 eV higher. No negative state was found to be stable in the gap.", "Counting from the valence-band top, the study from r²SCAN+rVV10's energies, in HSE06's gap of 3.3 eV, has (+2/0) at 1.53 eV. That puts (+2/0) 1.76 eV below HSE06's conduction-band bottom.", "At a charge of +2, its 2 nearest Te (at first 1.92 to 2.05 Å away) move by 0.2 to 0.4 Å outwards. At a charge of 0, its 2 nearest Te (at first 1.92 to 2.05 Å away) move by 0.1 to 0.3 Å inwards.", "At a charge of +1, DD-RSH-CAM leaves a force of 1.2 eV/Å, net of any in the perfect cell, on an atom of a localised state that misses being stable by 0.17 eV, so that state might gain up to some tenths of an eV by relaxing.", "No run was made at a negative charge, since the search stops where PBEsol shows no level of the defect's own for more electrons, so such a state isn't ruled out.", "The remaining notes are on the crystal's structure and ground state.", "The crystal lies 7 meV per atom above another structure of this formula, a measured one (COD 1530871) in space group P4_32_12, whose strongest bonds, judged by their lengths, form a three-dimensional network."]}, "run_times": {"this_property": ["Our DFT code, r²SCAN DFPT permittivity and Born charges with their ground state (24 atoms, 48 k-points, further k-points of its own for the field's response): 36 s on 16 vCPUs (AMD EPYC).", "Our DFT code, RPA@r²SCAN dielectric matrix at one q-point with its ground state (24 atoms, 2 k-points, 1,525 empty bands, 150 eV screening cutoff): 47 s on 16 vCPUs (AMD EPYC).", "Our DFT code, DD-RSH-CAM single point (24 atoms, 24 k-points): 98 s on 16 vCPUs (AMD EPYC).", "Our DFT code, DD-RSH-CAM's screened stand-in single point with band energies (24 atoms, 24 k-points, bands at 1 k-point): 2.3 min on 16 vCPUs (AMD EPYC).", "Our DFT code, r²SCAN single point, 2 runs (24 atoms): 9 s (24 k-points) and 24 s (100 k-points) on 4 vCPUs (AMD EPYC).", "Our DFT code, r²SCAN single point with band energies (24 atoms, 24 k-points, bands at 70 k-points): 13 s on 16 vCPUs (AMD EPYC).", "Our DFT code, r²SCAN single point with band energies, 2 runs (24 atoms): 12 s (24 k-points, bands at 12 k-points) and 24 s (64 k-points, bands at 4 k-points) on 4 vCPUs (AMD EPYC).", "Our DFT code, HSE06 single point with band energies (24 atoms, 24 k-points, bands at 1 k-point): 91 s on 16 vCPUs (AMD EPYC).", "Our DFT code, r²SCAN DFPT Γ-point phonons, permittivity and Born charges with their ground state (24 atoms, 48 k-points, further k-points of its own for the field's response): 84 s on 16 vCPUs (AMD EPYC).", "pydefect, finite-size charge corrections, 9 runs: 2 to 4 s each on 4 vCPUs (AMD EPYC), summing to 24 s.", "Its runs, timed or not, include those on the perfect crystal, and the semilocal search for the defect's structures."]}}